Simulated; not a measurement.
{"formula": "Ba3InP3", "space_group": "Pnma", "property": "surface energy and band edges", "of": {"face": "(1 0 1)", "termination": "Ba (out of Ba2P), with BaP (out of Ba2P) at 0.53 Å and P at 1.64 Å beneath it as cut"}, "method": {"name": "r²SCAN+rVV10 on a slab, with HSE06 for the band edges that are marked so", "program": "dft", "known_error": "In our tests on ten faces, ionisation energies were on average 0.4 eV off in HSE06 and 0.8 in r²SCAN, and up to 1.1 and 1.7 too low (MgO), and seven faces' affinities 0.3 and 0.4 eV off on average, and up to 0.9 and 1.2; the surface energy is untested."}, "notes": ["The band edges are the crystal's own, and leave out the face's states in the gap.", "The cut isn't flat, but goes round some atoms.", "The cut breaks 11.3 Ba–P (3.15 to 3.44 Å) bonds per nm², for the two new faces together.", "The slab is bare and stoichiometric. A learned potential (PET-OMat) chose its cut and starting positions, from which r²SCAN+rVV10 relaxed it, with its middle held. A reconstruction may have been missed."], "caution": "The crystal's structure or ground state is in some doubt; see the notes after the results.", "values": {"surface_energy_J_per_m2": 0.63, "ionisation_energy_eV": 2.47, "electron_affinity_eV": 1.64, "ionisation_energy_hse06_eV": 2.64, "electron_affinity_hse06_eV": 1.44, "gap_at_face_eV": 0.65, "filled_surface_states_above_valence_top_eV": 0.19, "tensile_surface_stress_averaged_over_directions_N_per_m": -0.1, "outer_atoms_move_out_from_slab_middle_A": {"Ba": 0.07}}, "structure": {"cell": {"a": 13.748, "b": 4.5, "c": 14.124}, "sites": [["Ba", "4c", 0.0829, 0.25, 0.1066], ["Ba", "4c", 0.2768, 0.25, 0.303], ["Ba", "4c", 0.3652, 0.25, 0.0021], ["In", "4c", 0.0529, 0.25, 0.7038], ["P", "4c", 0.0409, 0.25, 0.3503], ["P", "4c", 0.0843, 0.25, 0.8835], ["P", "4c", 0.2294, 0.25, 0.6303]], "relaxed_in": "r²SCAN+rVV10", "starting_structure": "a calculated one from the Alexandria database", "slab": {"atoms": 84, "thickness_A": 29.6, "surface_cell": {"a": 4.5, "b": 19.71, "gamma": 90.0}}}, "ground_state": {"method": "r²SCAN+rVV10", "program": "dft", "energy_above_hull_meV_per_atom": 0, "magnetic_order": "none"}, "notes_on_the_results": {"notes": ["The remaining notes are on the crystal's structure and ground state.", "Learned potentials relaxed some other structures of this formula and put them higher, and DFT didn't calculate them, so one may still be lower.", "At its size, the gap in r²SCAN+rVV10 is typically 20 to 40% too narrow, by our tests, and can be under half the real one."]}, "run_times": {"this_property": ["The learned potential PET-OMat, first guess at the structure, which DFT may not use (28 atoms): 14 s on 4 vCPUs (AMD EPYC).", "The learned potential PET-OMat, screening and relaxations of candidate slabs, 3 runs (at most 128 atoms): from 38 s (1 face) to 6.2 min (13 faces) on 16 vCPUs, summing to 8.5 min.", "r²SCAN+rVV10 relaxation in a fixed cell, 6 runs (10 k-points, cell with vacuum): from 24 s (28 atoms, 5 steps) to 1.9 min (84 atoms, 6 steps) on 16 vCPUs (AMD EPYC), summing to 5.5 min.", "r²SCAN+rVV10 single point, 11 runs: from 12 s (28 atoms, 8 k-points, cell with vacuum) to 86 s (84 atoms, 14 k-points, cell with vacuum) on 16 vCPUs (AMD EPYC), summing to 5.6 min.", "r²SCAN+rVV10 single point (28 atoms, 8 k-points, cell with vacuum): 50 s on 4 vCPUs (AMD EPYC).", "r²SCAN+rVV10 single point with band energies, 4 runs: from 12 s (28 atoms, 24 k-points, bands at 1 k-point) to 2.5 min (84 atoms, 14 k-points, bands at 15 k-points, cell with vacuum) on 16 vCPUs (AMD EPYC), summing to 6.3 min.", "HSE06 single point with band energies (28 atoms, 6 k-points, bands at 1 k-point): 21 s on 32 vCPUs (AMD EPYC).", "HSE06 single point, 3 runs (cell with vacuum): from 87 s (28 atoms, 8 k-points) to 1.8 min (56 atoms, 4 k-points) on 16 vCPUs (AMD EPYC), summing to 4.9 min.", "Together these used 8.5 vCPU-hours.", "These runs were for 3 cuts of its faces together."]}}